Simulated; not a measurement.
{"formula": "Ni14SiP", "space_group": "P4/mmm", "property": "magnetic ground state among collinear orders", "method": {"name": "r²SCAN", "program": "dft", "known_error": "On metals of V to Ni other than oxides and halides in our tests, it told rightly whether a magnet has a net moment or is an antiferromagnet in 82 of 96, made strong magnets' net moments 14% too large on average, and gave moments to 13 of 22 that have no magnetic order. Its competing phases and elements may have used any of our builds. Put on one zero, their energies agreed within 0.13 meV per atom in nine of ten, but about one magnetic run in fifty ended in another state."}, "notes": ["The moments are spins alone, and a site's is that within a sphere whose radius is about 0.4 of its atom's shortest bond.", "A label such as Ni1 counts that element's sites, in the structure's order.", "Moments that are too large can reverse the polarisation's sign, as they do in iron.", "In our tests r²SCAN made most magnetic metals' net moments too large, a few by over half. A weak moment can be several times too large, and even a large one may not be real."], "caution": "Some of these results are doubtful; see the notes after them.", "structure": {"cell": {"a": 4.935, "c": 6.873}, "sites": [["Ni", "1a", 0, 0, 0], ["Ni", "1c", 0.5, 0.5, 0], ["Ni", "2e", 0, 0.5, 0.5], ["Ni", "2f", 0, 0.5, 0], ["Ni", "8r", 0.2508, 0.2508, 0.2536], ["Si", "1b", 0, 0, 0.5], ["P", "1d", 0.5, 0.5, 0.5]], "relaxed_in": "r²SCAN", "starting_structure": "a calculated one from the Alexandria database"}, "values": {"magnetic_order": "ferromagnetic", "kind_of_order_is_decided_in_this_method": true, "net_moment_μB_per_formula_unit": 7.41, "magnetisation_T": 0.52, "site_moments_μB": {"Ni1": 0.77, "Ni2": 0.82, "Ni3": 0.35, "Ni4": 0.77, "Ni5": 0.53}, "spin_polarisation_at_fermi_level_percent": -75, "list_of_orders": [{"order": "parallel spins", "energy_meV_per_magnetic_atom": 0}, {"order": "no moments", "energy_meV_per_magnetic_atom": 41}]}, "ground_state": {"method": "r²SCAN", "program": "dft", "energy_above_hull_meV_per_atom": 77}, "notes_on_the_results": {"notes": ["By their coarse meshes of k-points, the list's energies can be several meV off.", "The polarisation is averaged over about 0.1 eV, and is negative since it favours the minority spin.", "This is the lowest state found from 12 collinear starts. The list's distances and energies, per magnetic atom, are from rougher runs with fewer k-points, on the structure relaxed from parallel spins. With the two compared states relaxed and with the full k-points, the best other state lies 40 meV per magnetic atom higher. The atoms that count as magnetic here are 6/7 of the Ni."]}}